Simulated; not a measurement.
{"formula": "Bi10Se3", "space_group": "R-3m", "property": "surface energy and work function", "of": {"face": "(0 0 0 1)", "termination": "Bi, with Bi at 1.67 Å, Bi at 4.24 Å, Bi at 5.91 Å and Se at 8.28 Å beneath it as cut"}, "method": {"name": "r²SCAN+rVV10 on a slab", "program": "dft", "known_error": "In our r²SCAN tests, work functions were 0.2 eV too low on average and up to 0.7 (37 faces of 16 crystals), and five elements' mean surface energies within 21% of measurement; compounds' are untested."}, "notes": ["The surface stress is rough: in our test on one face of a metal, it went from 0.8 to 1.9 N/m with the mesh and the thickness.", "Layers, chains or molecules can stay where the learned potential left them, with forces under the limit, so the outer atoms' moves are unsure.", "The cut breaks only long contacts, 18.0 Bi–Bi (3.61 Å) per nm², for the two new faces together.", "The slab is bare and stoichiometric. A learned potential (PET-OMat) chose its cut and starting positions, from which r²SCAN+rVV10 relaxed it. A reconstruction may have been missed, and no other thickness was tried.", "The values leave out spin–orbit coupling."], "caution": "The crystal's structure or ground state is in some doubt; see the notes after the results.", "values": {"surface_energy_J_per_m2": 0.27, "work_function_eV": 4.16, "tensile_surface_stress_averaged_over_directions_N_per_m": 0.9, "outer_atoms_move_out_from_slab_middle_A": {"Bi": 0.09}}, "structure": {"cell": {"a": 4.392, "c": 76.649}, "sites": [["Bi", "6c", 0, 0, 0.0728], ["Bi", "6c", 0, 0, 0.1499], ["Bi", "6c", 0, 0, 0.2387], ["Bi", "6c", 0, 0, 0.3103], ["Bi", "6c", 0, 0, 0.4615], ["Se", "3a", 0, 0, 0], ["Se", "6c", 0, 0, 0.3752]], "relaxed_in": "r²SCAN+rVV10", "starting_structure": "a calculated one, made by putting other elements into a structure from the Materials Project or the Crystallography Open Database and relaxing it with the learned potential PET-OMat", "slab": {"atoms": 13, "thickness_A": 25.5, "surface_cell": {"a": 4.39, "b": 4.39, "gamma": 120.0}}}, "ground_state": {"method": "r²SCAN+rVV10", "program": "dft", "energy_above_hull_meV_per_atom": 8, "magnetic_order": "none"}, "notes_on_the_results": {"notes": ["Another cut of this face gives 0.26 J/m², as the mean of its two sides.", "The remaining notes are on the crystal's structure and ground state.", "The ground state's bands, in r²SCAN+rVV10, touch or overlap only slightly, and that functional can close a real gap.", "Spin–orbit coupling takes the ground state's density of states at the Fermi level from 0.07 to 0.11 per eV per atom."]}, "run_times": {"this_property": ["The learned potential PET-OMat, first guess at the structure, which DFT may not use (13 atoms): 7 s on 4 vCPUs (Intel Xeon).", "The learned potential PET-OMat, screening and relaxations of candidate slabs, 4 runs: from 66 s (at most 112 atoms, 1 face) to 4.8 min (at most 112 atoms, 15 faces) on 16 vCPUs, summing to 9.7 min.", "r²SCAN+rVV10 relaxation in a fixed cell, 2 runs (13 atoms, 81 k-points, cell with vacuum): 15 s (7 steps) and 22 s (5 steps) on 16 vCPUs (AMD EPYC).", "r²SCAN+rVV10 single point, 3 runs (13 atoms): from 24 s to 53 s (both of those: 169 k-points, cell with vacuum) on 4 vCPUs, summing to 2.0 min.", "r²SCAN+rVV10 relaxation in a fixed cell, 2 runs (39 atoms, 18 k-points, cell with vacuum, 7 steps): 2.1 min each on 16 vCPUs (AMD EPYC).", "r²SCAN+rVV10 single point, 4 runs: from 59 s (13 atoms, 702 k-points) to 1.8 min (39 atoms, 39 k-points, cell with vacuum) on 16 vCPUs, summing to 5.2 min.", "Together these used 5.4 vCPU-hours.", "These runs were for 4 cuts of its faces together."]}}